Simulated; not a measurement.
{"formula": "CoCl3F4", "space_group": "P-1", "property": "orbital make-up of the electronic states", "method": {"name": "r²SCAN+U+rVV10 (U = 2.3 eV on Co), with Löwdin's projections of the states", "program": "our DFT code", "known_error": "In our tests on eleven compounds of Cr to Ni, VASP's U, which acts on other orbitals than our DFT code's, gave the d states 1 to 9 points more of the valence edge, in one made the lowest empty state another band's, and moved the d states' centre up by up to 0.4 eV and the anion's p down by up to 0.6 in the five where those were compared, while another choice of orbitals often changes a share by 10 to 60% of itself."}, "notes": ["Our DFT code projects the states on free atoms' orbitals, made orthogonal by Löwdin's method, and our own script averages over energy, so counts and shares are approximate.", "A shell's centre is the mean energy of the middle 80% of its filled states, over all its element's atoms, and its marks are the means around their 10% and 90% points. Its count includes its share of the bonds, so a formally empty shell has one too.", "What a shell has below the lowest energy that is counted, as in the 2s bands of N, O and F, is left out, so its count can be short.", "Energies are from the Fermi level, and states are counted down to −12 eV. A shell may have gaps between its marks, so its centre is a mean and needn't be a level. Weight in a distant band can pull a mark far out, and the centre too.", "The U lowers the filled states of the shell that it acts on and raises the empty ones, so these figures depend on its size.", "Densities of states are of both spins, and are converged to about 5%, except beside narrow peaks and in dips. Those at the Fermi level are averaged over about 0.1 eV, so beside a steep edge they take in its tail.", "The rest of the states lies in shells that aren't named, such as most elements' outer s, or in no orbital, as between the atoms. Most metals' empty p shells aren't projected on, so their neighbours' counts and shares take in part of that weight.", "The remaining notes are on the crystal's structure and ground state.", "r²SCAN+U+rVV10 can choose the wrong magnetic order, or give one to a crystal that really has none."], "caution": "The crystal's structure or ground state is in some doubt; see the notes after the results.", "structure": {"cell": {"a": 3.861, "b": 9.122, "c": 9.505, "alpha": 60.47, "beta": 92.78, "gamma": 88.34}, "sites": [["Co", "2i", -0.0354, 0.0181, 0.3262], ["Cl", "2i", 0.3324, 0.4094, 0.0369], ["Cl", "2i", 0.43, 0.6, 0.6223], ["Cl", "2i", 0.3074, 0.6175, 0.3032], ["F", "2i", 0.0739, 0.7903, 0.8805], ["F", "2i", 0.0283, 0.8466, 0.5685], ["F", "2i", -0.041, 0.8506, 0.2801], ["F", "2i", 0.5351, 0.9757, 0.6695]], "relaxed_in": "r²SCAN+U+rVV10 (U = 2.3 eV on Co)", "starting_structure": "a calculated one from the Alexandria database"}, "values": {"filled_shells": {"Co 3d": {"electrons_per_atom": 6.6, "centre_eV": -4.49, "lower_mark_eV": -6.6, "upper_mark_eV": -0.7}, "Cl 3p": {"electrons_per_atom": 4.6, "centre_eV": -2.89, "lower_mark_eV": -5.7, "upper_mark_eV": -0.4}, "F 2p": {"electrons_per_atom": 5.6, "centre_eV": -2.35, "lower_mark_eV": -4.8, "upper_mark_eV": -0.9}}, "states_at_the_fermi_level_per_eV_per_atom": null, "mean_states_per_eV_per_atom_in_ranges_from_the_fermi_level": {"−1.5 to 0 eV": 0.97, "−0.3 to 0 eV": 0.72, "0 to 0.3 eV": null, "0 to 1.5 eV": 0.083}, "shares_at_the_fermi_level_percent": {"Cl 3p": 77, "F 2p": 16, "Co 3d": 6, "the rest": 1}, "states_at_the_fermi_level_per_eV_per_atom_of_its_element": null}, "ground_state": {"method": "r²SCAN+U+rVV10", "program": "our DFT code", "energy_above_hull_meV_per_atom": 63, "magnetic_order": "antiferromagnetic"}, "notes_on_the_results": {"notes": ["No value is given for the states at the Fermi level, since the states vary too steeply with energy there for an average to describe them.", "No value is given for the mean density of states from 0 to 0.3 eV, since the k-mesh may be too coarse for it.", "Within 1.5 eV of the Fermi level the density of states, per eV and atom and averaged over about 0.1 eV, is highest (1.30) at the lower end of that range. Within 1.5 eV of the Fermi level it is lowest (0.000) at the upper end of that range.", "The remaining notes are on the crystal's structure and ground state.", "The crystal's relaxation moved far from the starting structure.", "The electrons with a U may settle in several states, and this is the lowest that a search found in this cell.", "The crystal comes out as a metal with its U, which suits insulators: a U favours moments, and an order of charges or orbitals that would open a gap can be missed."]}, "run_times": {"this_property": ["Our DFT code, r²SCAN+U+rVV10 single point with density of states (32 atoms, 5×5×5 k-mesh, 576-point k-mesh for the density of states, spin-polarised): 3.6 min on 16 vCPUs (AMD EPYC)."]}}